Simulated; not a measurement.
{"material": "AlN with B on 8.33% of the cation sites, with the dopants in quasi-random arrangement 4, stress-free", "series": ["AlN with 4 B on cation sites, in a cell of 48 formula units, stress-free: the dopants' arrangement changes", "AlN with 4 X on cation sites, in a cell of 48 formula units, with the dopants in quasi-random arrangement 4, stress-free: the element X changes", "AlN with n B on cation sites, in a cell of 48 formula units, with the dopants in quasi-random arrangement 4, stress-free: the number n changes"], "method": "Plane-wave PAW DFT in our DFT code, with static nuclei, in a neutral periodic cell of 48 formula units, Al44B4N48. Structures were searched with the learned potential PET-MAD, which also proposed the steps, and relaxed on r²SCAN+rVV10's forces at the k-point (¼, ¼, ¼). Values in r²SCAN, PBEsol and LDA are each relaxed again in that functional, on its own lattice, and HSE06's are single points on the r²SCAN+rVV10 structures. Energies, gaps and charges are taken on four k-points that include Γ, after a search for lower electronic states, which also tries spin in the main method, and in the others if the gap is narrow. A gap is between the last filled and the first empty level there, a defect's included. The smooth cutoff is centred at 570 eV, or 510 eV in HSE06. The cell's size and c/a are free, and it keeps its hexagonal shape. The cations are in one fixed quasi-random arrangement. Coordinations are Hoppe's effective ones, with their weighted bond lengths. The dopants' and vacancies' sites aren't searched again in the reversed state, so it can differ in energy. Uniform reversal is a climbing elastic band on which the columns of atoms along c are held in step. The atoms are otherwise free. A barrier is its top over the starting state. That top wasn't tested for a second unstable direction, so a lower way may lie beside it. The polarisation is half the charge that a reversal moves along c, by Berry phases. Those phases, and the images' and the reversed state's energies, are at (¼, ¼, ¼). The steepest slope is the field along c at which the band's own path would run downhill throughout. Nothing is relaxed in a field, so it only estimates the intrinsic coercive field. Real films switch by nuclei and moving walls, at lower fields. The free path holds no atoms, and its barrier depends on the cell's size. It was searched with PET-MAD, on which its way between the saddles rests. The other methods have only the saddle that is highest in the main one.", "known_errors": ["The checks against measurements give mean differences, for r²SCAN+rVV10 unless another method is named. Our marks were set beforehand. A value's is in brackets, and changes between compositions or stresses have to be within 50% of their size, with 80% going the right way.", "The polarisation, against the remanent one of AlScN, AlBN, AlYN, AlGdN, GaScN and ZnMgO films: 7% off on 15 values (mark 10%); the changes are 37% off; 6 of 6 go the right way. This met our marks.", "The steepest slope of a uniform reversal's energy against its polarisation, in stress-free cells, against alloy films' coercive fields: 4.0 times as large on 9 values (mark 50%). This missed our marks. In clamped AlScN it's 6 times. Films switch by nuclei and moving walls.", "That slope's relative changes, against those of coercive fields: the changes are 39% off; 12 of 14 go the right way. This met our marks.", "Barriers have no measured values. Other dopants weren't checked, nor the effects of vacancies.", "VASP's r²SCAN+rVV10 differs by 1% on 6 barriers (of 228 meV per formula unit on average).", "In undoped crystals, on 24 barriers (of 409 meV per formula unit on average), the differences from the RPA are 3% for r²SCAN+rVV10, 4% for r²SCAN, 8% for PBEsol, 4% for LDA and 2% for HSE06.", "The free path is searched twice, the second time harder, and the lower sound one is kept. ", "Our DFT code warns that the Berry phases' mesh is coarse, but 2×2×4 k-points changed 7 polarisations by 0.2% at most.", "Another quasi-random arrangement of the dopants changed 12 uniform barriers by 4% on average, and 19 meV per formula unit at most."], "starting_state": {"r²SCAN+rVV10": {"a_A": 3.061, "c_A": 4.907, "c_over_a": 1.603, "mean_u": 0.3813, "least_and_most_buckling_of_a_column_A": [0.53, 0.72], "volume_per_cation_site_A3": 19.92, "by_element": {"Al": {"coordination": 4.0, "bond_A": 1.882, "bader_charge_e": 2.5}, "B": {"coordination": 3.9, "bond_A": 1.663, "bader_charge_e": 2.18}, "N": {"coordination": 3.8, "bond_A": 1.852, "bader_charge_e": -2.47}}}, "gap_eV": {"r²SCAN+rVV10": 4.95, "HSE06": 5.7}}, "uniform_reversal": {"by the layered hexagonal structure": {"motion": "Each buckled layer flattens, and buckles the other way.", "barrier_meV_per_formula_unit": {"r²SCAN+rVV10": 278.7, "r²SCAN": 285.7, "PBEsol": 250.5, "LDA": 252.6, "HSE06": 278.8}, "polarisation_uC_per_cm2": {"r²SCAN+rVV10": 139.2, "r²SCAN": 138.9, "PBEsol": 138.0, "LDA": 140.3}, "steepest_slope_as_a_field_there_and_back_MV_per_cm": {"r²SCAN+rVV10": [33.7, 33.6], "r²SCAN": [34.5, 34.4], "PBEsol": [30.5, 30.3], "LDA": [31.3, 31.0]}, "reversed_state's_energy_meV_per_formula_unit": {"r²SCAN+rVV10": 0.1, "r²SCAN": 0.1, "PBEsol": 0.1, "LDA": 0.1}, "r²SCAN+rVV10": {"anions'_mean_travel_against_the_cations_A": 1.165, "effective_charge_of_an_anion_over_that_travel_e": -2.97, "images": {"charge_switched_uC_per_cm2": [0.0, 8.1, 19.2, 35.9, 60.3, 94.8, 137.4, 182.4, 216.5, 241.5, 258.4, 270.1, 278.4], "energy_meV_per_formula_unit": [0.0, 18.3, 63.8, 130.6, 204.2, 261.0, 279.0, 260.3, 206.6, 133.4, 66.6, 19.0, 0.1], "largest_force_left_eV_per_A": 0.08}}, "top": {"r²SCAN+rVV10": {"a_A": 3.202, "c_A": 4.287, "c_over_a": 1.339, "mean_u": 0.4985, "least_and_most_buckling_of_a_column_A": [0.0, 0.01], "volume_per_cation_site_A3": 19.03, "by_element": {"Al": {"coordination": 4.3, "bond_A": 1.918, "bader_charge_e": 2.52}, "B": {"coordination": 2.9, "bond_A": 1.562, "bader_charge_e": 2.24}, "N": {"coordination": 3.7, "bond_A": 1.847, "bader_charge_e": -2.5}}}, "gap_eV": {"r²SCAN+rVV10": 3.61, "HSE06": 4.34}}}}, "lowest_free_path_found": {"search": "PET-MAD relaxed 10 paths, towards 1 reversed state. The one that was kept, by its r²SCAN+rVV10 top, began as the route by the layered hexagonal structure, taken by single columns. It has 25 high summits in PET-MAD, of which r²SCAN+rVV10 refined 1.", "barrier_meV_per_formula_unit": {"r²SCAN+rVV10": 82.1, "r²SCAN": 78.7, "PBEsol": 79.7, "LDA": 83.1, "HSE06": 79.0}, "r²SCAN+rVV10": {"barrier_eV_per_cell": 3.94, "barrier_over_the_lowest_uniform_one": 0.29, "columns_at_the_top": {"under a fifth of the way": 14, "on their way": 1, "over four fifths of the way": 9}}, "top": {"r²SCAN+rVV10": {"a_A": 3.07, "c_A": 4.972, "c_over_a": 1.619, "mean_u": 0.4768, "least_and_most_buckling_of_a_column_A": [-0.71, 0.74], "volume_per_cation_site_A3": 20.29, "by_element": {"Al": {"coordination": 3.9, "bond_A": 1.878, "bader_charge_e": 2.5}, "B": {"coordination": 3.9, "bond_A": 1.652, "bader_charge_e": 2.2}, "N": {"coordination": 3.8, "bond_A": 1.846, "bader_charge_e": -2.48}}}, "gap_eV": {"r²SCAN+rVV10": 4.52, "HSE06": 5.25}}}, "changes": {"from": "AlN with B on 8.33% of the cation sites, stress-free", "the barrier to uniform reversal by the layered hexagonal structure, in meV per formula unit": {"r²SCAN+rVV10": 7.5, "r²SCAN": 7.6, "PBEsol": 6.8, "LDA": 6.7, "HSE06": 7.6, "methods_agree_on_the_sign": "yes"}, "the barrier on the lowest free path found, in meV per formula unit": {"r²SCAN+rVV10": -2.9, "r²SCAN": -2.5, "PBEsol": -3.8, "LDA": -3.9, "HSE06": -2.9, "methods_agree_on_the_sign": "yes"}, "the polarisation that reverses by the layered hexagonal structure, in μC/cm²": {"r²SCAN+rVV10": 0.3, "r²SCAN": 0.3, "PBEsol": 0.3, "LDA": 0.4, "methods_agree_on_the_sign": "too close to tell"}}, "r²SCAN+rVV10_structure_at_the_top_by_the_layered_hexagonal_structure": {"cell_A": [[9.606, 0.0, 0.0], [0.0, 11.092, 0.0], [0.0, 0.0, 8.574]], "fractional_positions": {"Al": "0.0019 0.9997 0.9766; 0.1779 0.2556 0.9721; 0.9995 0.1673 0.2162; 0.1735 0.4189 0.2265; 0.9945 0.0011 0.4663; 0.1647 0.2489 0.4686; 0.9993 0.1671 0.7257; 0.1711 0.4188 0.7139; 0.0070 0.5007 0.9721; 0.1742 0.7432 0.9721; 0.0004 0.6673 0.2190; 0.1748 0.9154 0.2204; 0.9974 0.4989 0.4689; 0.1685 0.7510 0.4689; 0.0004 0.6681 0.7226; 0.1680 0.9173 0.7210; 0.3409 0.0028 0.9650; 0.3409 0.1630 0.2275; 0.4977 0.4145 0.2314; 0.3454 0.9978 0.4744; 0.5020 0.2440 0.4695; 0.3354 0.1687 0.7121; 0.4976 0.4141 0.7101; 0.4971 0.7445 0.9630; 0.3402 0.6690 0.2281; 0.3371 0.5016 0.4689; 0.5080 0.7614 0.4748; 0.3370 0.6622 0.7122; 0.5057 0.9187 0.7250; 0.6518 0.9996 0.9698; 0.8226 0.2503 0.9729; 0.6532 0.1585 0.2175; 0.8308 0.4144 0.2159; 0.8273 0.2409 0.4686; 0.6594 0.1669 0.7261; 0.8329 0.4150 0.7254; 0.6583 0.4959 0.9726; 0.8333 0.7521 0.9739; 0.6641 0.6725 0.2181; 0.8199 0.9203 0.2155; 0.6678 0.5003 0.4685; 0.8292 0.7568 0.4688; 0.6680 0.6656 0.7223; 0.8294 0.9219 0.7301", "B": "0.4893 0.2549 0.9730; 0.3345 0.4907 0.9722; 0.5009 0.9176 0.2117; 0.6658 0.0002 0.4778", "N": "0.9992 0.9984 0.2234; 0.1706 0.2485 0.2121; 0.9990 0.1677 0.4694; 0.1640 0.4151 0.4679; 0.9998 0.9988 0.7180; 0.1677 0.2513 0.7271; 0.0005 0.1696 0.9710; 0.1925 0.4288 0.9712; 0.0011 0.4982 0.2172; 0.1704 0.7478 0.2137; 0.9991 0.6693 0.4703; 0.1690 0.9177 0.4655; 0.0009 0.4993 0.7225; 0.1713 0.7492 0.7259; 0.0004 0.6680 0.9699; 0.1722 0.9183 0.9745; 0.3599 0.9881 0.2215; 0.4997 0.2505 0.2446; 0.3278 0.1630 0.4663; 0.5065 0.4158 0.4700; 0.3329 0.0024 0.7170; 0.4993 0.2496 0.6958; 0.3569 0.1776 0.9719; 0.4757 0.4043 0.9701; 0.3373 0.5031 0.2421; 0.5004 0.7763 0.2205; 0.3393 0.6756 0.4672; 0.5292 0.9310 0.4900; 0.3349 0.4993 0.6970; 0.5015 0.7478 0.7164; 0.3417 0.6347 0.9718; 0.4915 0.9078 0.9469; 0.6369 0.9884 0.1949; 0.8250 0.2429 0.2171; 0.6678 0.1375 0.4679; 0.8310 0.4117 0.4676; 0.6691 0.0059 0.7494; 0.8285 0.2475 0.7230; 0.6328 0.1889 0.9736; 0.8349 0.4170 0.9723; 0.6629 0.5017 0.2124; 0.8339 0.7529 0.2226; 0.6672 0.6667 0.4661; 0.8071 0.9305 0.4666; 0.6653 0.4985 0.7273; 0.8330 0.7540 0.7186; 0.6664 0.6661 0.9728; 0.8322 0.9204 0.9771"}}, "run_times": ["one route's r²SCAN+rVV10 relaxations and elastic bands in our DFT code, with starts and steps from PET-MAD (96 atoms): 850 s on 8 vCPUs (Intel Xeon).", "a search for paths with PET-MAD, and its r²SCAN+rVV10 saddles in our DFT code, 2 runs (96 atoms): 3,325 to 5,855 s each on 16 vCPUs (Intel Xeon, Intel Xeon Platinum 8488C).", "r²SCAN+rVV10 single points in our DFT code, with a search for lower electronic states and Bader charges (96 atoms): 463 s on 8 vCPUs (Intel Xeon).", "the phases, bands and saddle relaxed again in r²SCAN, in our DFT code, with steps from PET-MAD (96 atoms): 472 s on 8 vCPUs (Intel Xeon).", "r²SCAN single points in our DFT code, with a search for lower electronic states (96 atoms): 164 s on 8 vCPUs (Intel Xeon).", "the phases, bands and saddle relaxed again in PBEsol, in our DFT code, with steps from PET-MAD (96 atoms): 727 s on 8 vCPUs (Intel Xeon).", "PBEsol single points in our DFT code, with a search for lower electronic states (96 atoms): 69 s on 8 vCPUs (AMD EPYC).", "the phases, bands and saddle relaxed again in LDA, in our DFT code, with steps from PET-MAD (96 atoms): 316 s on 8 vCPUs (Intel Xeon).", "LDA single points in our DFT code, with a search for lower electronic states (96 atoms): 43 s on 8 vCPUs (AMD EPYC).", "HSE06 single points in our DFT code, with a search for lower electronic states (96 atoms): 801 s on 16 vCPUs (AMD EPYC).", "r²SCAN+rVV10 single points in our DFT code, with a search for lower electronic states and Berry phases (96 atoms): 56 s on 16 vCPUs (AMD EPYC 9R45).", "r²SCAN single points in our DFT code, with a search for lower electronic states and Berry phases (96 atoms): 290 s on 8 vCPUs (Intel Xeon).", "PBEsol single points in our DFT code, with a search for lower electronic states and Berry phases (96 atoms): 93 s on 8 vCPUs (AMD EPYC).", "LDA single points in our DFT code, with a search for lower electronic states and Berry phases (96 atoms): 80 s on 8 vCPUs (AMD EPYC)."]}